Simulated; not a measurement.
{"formula": "C10H11NOS", "space_group": "P-1", "property": "refractive index and optical absorption", "method": {"name": "r²SCAN+rVV10 by independent particles, moved to HSE06's gap, without excitons, local fields, phonons or spin–orbit coupling", "program": "dft", "known_error": "In our tests on three crystals of molecules or rare-gas atoms the refractive index was 6 to 9% too high, partly because their relaxed cells are denser than the measured ones."}, "notes": ["Local fields, which are strong in a molecule or a molecular ion, would lower the index most along its bonds, and can halve the birefringence, though they hardly changed a carbonate's.", "The onsets rest on HSE06's gap, which is too narrow in such crystals, and leave out excitons, which lower a real edge and so take back much of that error, or reverse it. In our two tests, that gap lay 0.3 and 0.4 eV above the measured edge of absorption.", "Coordinates of k are in the reciprocal axes of the conventional cell.", "The remaining notes are on the crystal's structure and ground state.", "In a crystal of molecules, the gap in r²SCAN+rVV10 was typically 35 to 45% narrower than by G₀W₀ in our tests."], "structure": {"cell": {"a": 6.163, "b": 8.013, "c": 8.93, "alpha": 84.14, "beta": 79.37, "gamma": 77.98}, "sites": [["C", "2i", 0.0013, 0.3821, 0.171], ["C", "2i", -0.0061, 0.1304, 0.7898], ["C", "2i", 0.0123, 0.1917, 0.6335], ["C", "2i", 0.0439, 0.7161, 0.6741], ["C", "2i", 0.1818, 0.7035, 0.3995], ["C", "2i", 0.2139, 0.8126, 0.1274], ["C", "2i", 0.2119, 0.617, 0.5523], ["C", "2i", 0.2167, 0.1463, 0.5143], ["C", "2i", 0.2435, 0.3018, 0.1062], ["C", "2i", 0.347, 0.2268, 0.2454], ["H", "2i", 0.0112, 0.4827, 0.812], ["H", "2i", 0.1034, 0.8322, 0.6874], ["H", "2i", 0.12, 0.6282, 0.9005], ["H", "2i", 0.131, 0.0467, 0.8364], ["H", "2i", 0.1861, 0.4849, 0.5588], ["H", "2i", 0.2763, 0.837, 0.0073], ["H", "2i", 0.2527, 0.1966, 0.0344], ["H", "2i", 0.2587, 0.0075, 0.5034], ["H", "2i", 0.3397, 0.3921, 0.0399], ["H", "2i", 0.3643, 0.1795, 0.5472], ["H", "2i", 0.3808, 0.6129, 0.5759], ["O", "2i", 0.4536, 0.8358, 0.7519], ["N", "2i", 0.181, 0.2356, 0.3684], ["S", "2i", 0.3874, 0.6832, 0.24]], "relaxed_in": "r²SCAN+rVV10", "starting_structure": "a measured one from the Crystallography Open Database"}, "values": {"refractive_index_at_long_wavelengths": 1.77, "electronic_permittivity": 3.15, "refractive_index_at_589_nm": 1.81, "refractive_index_at_589_nm_by_polarisation": {"at 24° from b": 1.61, "at 28° from c": 1.86, "at 35° from a": 1.94}, "birefringence_at_long_wavelengths": 0.304, "birefringence_at_589_nm": 0.336, "abbe_number": 32, "onset_of_direct_absorption_at_1_per_μm_eV": 4.93, "onset_above_band_gap_eV": 0.13, "onset_of_direct_absorption_at_10_per_μm_eV": 5.07, "direct_absorption_at_589_nm_per_μm": 0, "efficiency_of_an_ideal_solar_cell_0.5_μm_thick_by_direct_absorption_percent": 0.0}, "ground_state": {"method": "r²SCAN+rVV10", "program": "dft", "energy_above_hull_meV_per_atom": 152, "magnetic_order": "none"}, "notes_on_the_results": {"notes": ["Every transition is moved up by 0.81 eV, which makes the least direct gap 4.82 eV, as in HSE06. The band gap in HSE06 is 4.80 eV, and without phonons nothing is absorbed between the two.", "The transition across r²SCAN+rVV10's least direct gap, at the zone-boundary point k = (0.5, 0, 0), is forbidden or nearly so: its Kane energy 2|p|²/m is under 0.01 eV. The first transition at that point whose mean Kane energy is 1 eV or more lies 0.32 eV higher.", "Some polarisation reaches 1 per μm at 4.89 eV, and at 5.28 eV all of them do, a spread of 0.38 eV. The first polarisation lies at 41° from c and the last at 23° from b, 88° apart.", "Up to 12 eV, the mean ε₂, smoothed by 0.1 eV, has peaks of 2.7 at 5.4 eV, 2.7 at 6.0 eV, 2.6 at 6.9 eV and 3.3 at 10.5 eV.", "The remaining notes are on the crystal's structure and ground state.", "Its volume ends 8% smaller than in the measured structure from which it began. The calculation leaves out thermal and zero-point expansion."]}, "run_times": {"this_property": ["HSE06 single point with band energies (48 atoms, 12 k-points, bands at 6 k-points): 16 s on 16 vCPUs (AMD EPYC).", "r²SCAN+rVV10 single point with independent-particle optics (48 atoms, 45 k-points, 177 bands, k·p interpolation between the k-points): 28 s on 16 vCPUs (AMD EPYC).", "r²SCAN+rVV10 single point with independent-particle optics (48 atoms, 45 k-points, 1 k-point for the optics, 70 empty bands): 20 s on 16 vCPUs (AMD EPYC).", "Together these used 17 vCPU-minutes."]}}